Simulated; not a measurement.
{"formula": "MgPt9Al2", "space_group": "P4/mmm", "property": "optical response and colour of a metal", "method": {"name": "r²SCAN", "program": "dft", "known_error": "In our tests on 21 metals, its reflectance near 633 nm missed the measured one by 4 percentage points in the median, but by 19 to 28 in copper, TiN and AuAl₂, and in an earlier test by 38 in VN."}, "notes": ["The spectrum is that of independent particles, without local fields or spin–orbit coupling. The free electrons' damping isn't calculated, but taken as 0.1 eV. The transitions between bands are smeared by 0.1 eV, and their lifetimes, which would smooth peaks and dips, are left out.", "A reflectance is a flat surface's at normal incidence, and the colour is that of its mirror reflection in daylight. They and ε are means over polarisations. The film is free-standing and has that mean ε, and the sunlight is AM1.5G. The sphere is far smaller than the wavelength, and a value for a range is a mean over photon energy.", "The lowest plasmon is taken as the first energy at which ε₁ rises through zero with an ε₂ under 2, or under 5 if that zero is sharp. The strongest peak of energy loss can lie far higher. Over 8 eV ε₁ often grazes zero, so the plasmon can be many eV wide, and another zero could have counted. Its energy hasn't been tested against measurement."], "values": {"unscreened_plasma_energy_of_free_electrons_eV": 5.03, "least_unscreened_plasma_energy_over_polarisations_eV": 4.59, "polarisation_of_plasmon_and_onset": "across c", "lowest_plasmon_eV": 20.17, "interband_onset_eV": null, "reflectance_percent": {"450 nm": 66, "550 nm": 62, "633 nm": 57, "650 nm": 56}, "permittivity_at_633_nm": {"ε1": 7.9, "ε2": 30}, "interband_ε2": {"0.5 eV": 46, "0.75 eV": 32, "1 eV": 29, "1.25 eV": 27, "1.5 eV": 24, "2 eV": 31, "3 eV": 14, "5 eV": 6.6}, "colour_CIELAB": {"L*": 83, "a*": -4, "b*": -3, "C*": 5}, "sunlight_absorbed_by_an_opaque_piece_percent": 38, "daylight_through_a_10_nm_film_percent": 12, "width_of_hyperbolic_range_eV": 0.0, "absorption_of_a_small_sphere_in_water_um2_per_um3": {"400 to 700 nm": 11, "700 to 1350 nm": 4.9}, "mean_interband_ε2_from_800_to_2500_nm": 30}, "structure": {"cell": {"a": 3.905, "c": 11.694}, "sites": [["Mg", "1a", 0, 0, 0], ["Pt", "1c", 0.5, 0.5, 0], ["Pt", "2e", 0, 0.5, 0.5], ["Pt", "2h", 0.5, 0.5, 0.3354], ["Pt", "4i", 0, 0.5, 0.1708], ["Al", "2g", 0, 0, 0.3329]], "relaxed_in": "r²SCAN", "starting_structure": "a calculated one from the Alexandria database"}, "ground_state": {"method": "r²SCAN", "program": "dft", "energy_above_hull_meV_per_atom": 12, "magnetic_order": "none"}, "notes_on_the_results": {"notes": ["The free electrons' plasma energy is 5.03 eV (5.2 across c and 4.6 along c). The plasmon is given for light polarised across c, where the crystal conducts best. That polarisation's ε₁ first rises through zero at 1.33 eV, but with an ε₂ of 25 that is too damped to count as a plasmon. The lowest zero that is sharp, or has little loss, is the plasmon at 20.17 eV.", "Up to 8 eV, the mean ε₂ of the transitions between bands has a local peak of 35 at 2.3 eV. For light polarised across c, the ε₂ of the transitions between bands is already over 1 at 0.3 eV, the lowest energy that is looked at, so no onset is given. A clear window, in which it stays under 1 just above the plasmon, is looked for only where the plasmon lies under 5 eV.", "The absorption of a small sphere of it in water has no strong, clear peak between 0.5 and 5 eV, but rises to 65 μm² per μm³ by 5 eV. The sphere's plasmon needs ε₁ near −3.5 and a small ε₂.", "From 6.13 eV to 6.22 eV, ε₁ is negative for one polarisation and positive for another, and that is the widest of several such stretches. But to count as hyperbolic it has to be larger in size than ε₂ in both, and no such range is 0.05 eV wide. Within that stretch it comes nearest at 6.18 eV, where ε is −0.11 + 6.0i across c and 0.14 + 6.2i along c."]}, "run_times": {"this_property": ["r²SCAN single point with independent-particle optics (12 atoms, 324 k-points, 162-point k-mesh for the optics, 191 bands, k·p interpolation between the k-points): 2.8 min on 4 vCPUs (AMD EPYC)."]}}